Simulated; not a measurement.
{"formula": "Ca4TiN4", "space_group": "P-1", "property": "dielectric response", "method": {"name": "r²SCAN perturbation theory, at 0 K", "program": "dft"}, "notes": ["The indices and the reflectance, at normal incidence, hold well below the gap and above the vibrations, and the polarisability is by Clausius and Mossotti's relation. A single permittivity is a mean over directions, and the single index and the reflectance follow from the mean electronic permittivity. The principal indices are listed lowest first, and the birefringence is their spread.", "Tensors have x along a and y in the plane of a and b, and a Born tensor is that of the atom at its site's listed position, with a row for each direction of the field. An element's sites are numbered in the structure's order.", "The listed frequencies are harmonic, at Γ and transverse, with each degenerate set given once. Stability away from Γ wasn't calculated.", "The remaining notes are on the crystal's structure and ground state.", "The gap in r²SCAN is typically 20 to 30% too narrow, by our tests."], "caution": "Some of these results are doubtful; see the notes after them.", "values": {"static_permittivity": 15.7, "electronic_permittivity": 5.65, "ionic_permittivity": 10.0, "refractive_index": 2.38, "principal_refractive_indices": [2.343, 2.372, 2.415], "birefringence": 0.072, "reflectance_below_the_gap": 0.166, "electronic_polarisability_Å3_per_formula_unit": 20.5, "static_permittivity_tensor": [[16.6, -1.4, -0.8], [-1.4, 15.6, 1.1], [-0.8, 1.1, 14.8]], "electronic_permittivity_tensor": [[5.8, -0.1, 0], [-0.1, 5.52, 0], [0, 0, 5.63]], "born_charges_e": [{"site": "Ca1", "mean": 2.33, "tensor": [[2.34, -0.27, -0.04], [-0.12, 2.36, 0.02], [-0.19, -0.14, 2.29]]}, {"site": "Ca2", "mean": 2.27, "tensor": [[2.6, 0.08, 0.12], [0.02, 1.78, -0.21], [0.05, -0.19, 2.43]]}, {"site": "Ca3", "mean": 2.27, "tensor": [[2.33, -0.04, -0.06], [-0.16, 2.31, 0.01], [0.15, 0.2, 2.18]]}, {"site": "Ca4", "mean": 2.34, "tensor": [[2.06, 0.01, -0.01], [0.08, 2.71, 0.28], [-0.09, 0.2, 2.27]]}, {"site": "Ti", "mean": 2.71, "tensor": [[2.94, -0.13, 0.39], [-0.16, 2.57, 0.1], [0.42, 0.03, 2.63]]}, {"site": "N1", "mean": -3.0, "tensor": [[-2.94, 0.79, 0.63], [0.68, -3.03, -0.84], [0.49, -0.64, -3.04]]}, {"site": "N2", "mean": -3.0, "tensor": [[-3.26, -0.11, -0.93], [-0.21, -2.35, -0.28], [-1.06, -0.39, -3.4]]}, {"site": "N3", "mean": -2.93, "tensor": [[-3.6, -0.83, 0.37], [-0.78, -2.67, 0.12], [0.52, 0.32, -2.52]]}, {"site": "N4", "mean": -2.99, "tensor": [[-2.46, 0.5, -0.47], [0.65, -3.69, 0.8], [-0.28, 0.62, -2.83]]}], "infrared_active_frequencies_cm-1": [130, 147, 156, 191, 204, 207, 229, 241, 253, 265, 282, 297, 315, 326, 336, 381, 399, 406, 456, 478, 539, 562, 594, 717], "permittivity_that_each_adds": [0.24, 0.58, 0.13, 0.17, 0.28, 1.0, 0.52, 0.2, 1.56, 0.46, 0.74, 0.65, 0.22, 0.3, 0.31, 0.06, 0.12, 0.08, 0.23, 0.15, 0.78, 0.61, 0.6, 0.02], "other_optical_frequencies_cm-1": [87, 140, 167, 170, 181, 199, 205, 215, 235, 240, 260, 271, 291, 292, 303, 308, 337, 358, 392, 412, 419, 442, 462, 546, 571, 670, 708], "highest_polar_longitudinal_frequency_cm-1": 730}, "structure": {"cell": {"a": 5.972, "b": 6.009, "c": 8.957, "alpha": 71.69, "beta": 79.55, "gamma": 67.97}, "sites": [["Ca", "2i", 0.2287, 0.4204, 0.3231], ["Ca", "2i", 0.2358, 0.9543, 0.1063], ["Ca", "2i", 0.2611, 0.7703, 0.5189], ["Ca", "2i", 0.2706, 0.5191, 0.9274], ["Ti", "2i", 0.284, 0.1523, 0.7435], ["N", "2i", 0.0294, 0.2916, 0.8898], ["N", "2i", 0.1186, 0.1674, 0.5718], ["N", "2i", 0.482, 0.3649, 0.696], ["N", "2i", 0.487, 0.824, 0.8639]], "relaxed_in": "r²SCAN", "starting_structure": "a measured one from the Crystallography Open Database"}, "ground_state": {"method": "r²SCAN", "program": "dft", "energy_above_hull_meV_per_atom": 0, "magnetic_order": "none"}, "notes_on_the_results": {"notes": ["The k-mesh may be coarse for the vibrations. It wasn't refined further, since a small error in their forces would change the static permittivity by under 4%.", "Of the 10.0 that the ions add to the mean permittivity, 1.56 comes from the vibration at 253 cm⁻¹ (kinetic energy 52% Ca, 26% N and 22% Ti) and 1.00 from that at 207 cm⁻¹ (73% Ca, 17% N and 10% Ti). The lowest vibration that adds 0.1 or more is at 130 cm⁻¹ (92% Ca), and adds 0.24. The polar vibrations' mean frequency, weighted by what each adds and taken over inverse squares, is 250 cm⁻¹.", "The lowest optical vibration's kinetic energy is 85% Ca and 14% N, and the highest one's 97% N.", "The structure's symmetry forbids piezoelectricity."], "on_the_method": {"known_error": "In our tests against measurements, in r²SCAN, electronic permittivities over 5, in transition metals' compounds, were typically 16% too high (12 crystals), and static ones under 20 in those compounds were 13% off (10, mostly measured at room temperature)."}}, "run_times": {"this_property": ["r²SCAN DFPT Γ-point phonons, permittivity and Born charges with their ground state (18 atoms, 60 k-points, further k-points of its own for the field's response): 84 s on 16 vCPUs (AMD EPYC)."]}}